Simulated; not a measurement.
{"formula": "Ti6CoSn2", "space_group": "P-62m", "property": "relaxed structure and formation energy", "method": {"name": "r²SCAN", "program": "dft", "known_error": "On alloys and other crystals with few anions or none in our tests, it missed measured formation enthalpies by 0.05 eV per atom and volumes by 1.5% on average. Its competing phases and elements may have used one too. Put on one zero, their energies agreed within 0.13 meV per atom in nine of ten, but about one magnetic run in fifty ended in another state."}, "notes": ["A learned potential took the relaxation's first steps, and DFT finished it. No distortion of lower symmetry was looked for, except any that an order of spins or orbitals brings, so the crystal may be unstable against one.", "The values with spin–orbit coupling rest on a further run, with no atom moved and the spins started along c. All the others leave it out.", "The hull is built from a list of measured and predicted phases of these elements, in the same method. Most of those were relaxed by a learned potential and then loosely by DFT, which in a few left the potential's cell as it was.", "In our tests the cohesive energies of 22 transition metals missed by 0.4 eV per atom on average, and a compound carries its elements' errors in proportion.", "The states at the Fermi level are averaged over about 0.1 eV.", "A label such as Ti1 counts that element's sites, in the structure's order.", "The formation energy is relative to ω-Ti (lower in r²SCAN than its usual form), ferromagnetic fcc Co (lower in r²SCAN than its usual form) and grey Sn.", "Our list of phases has no other structure of this formula, so none was compared.", "r²SCAN puts the magnetic metals Cr, Fe and Co too low in energy beside many of their compounds, so one that has been made can seem unstable, most of all where that element is among its competing phases. In our tests, the formation energies of CoSb, Co₂P, Zr₂Co, HfCo₂, FeGe, FeSi and Cr₃Si lay about 0.1 to 0.2 eV per atom above measured ones, but those of Pt's alloys with Cr or Fe (CrPt₃, FePt, FePt₃ and Fe₃Pt) lay about as far below. r²SCAN puts grey tin, the reference for Sn, about 0.1 eV per atom too far below white tin, the metal (against the real difference in Mehl et al., arXiv:2010.07168). So a metal's formation energy can be about 0.1 eV too high for each Sn atom, as our fit to measured intermetallics also finds, with a wide scatter. That changes its energy above the hull only where elemental Sn is a competing phase.", "r²SCAN can give a metal moments that are too large, or that the real one lacks, and can choose the wrong order."], "values": {"formation_energy_eV_per_atom": -0.335, "energy_above_hull_meV_per_atom": 36, "cohesive_energy_eV_per_atom": 4.71, "band_gap_eV": 0.0, "states_at_fermi_level_per_eV_per_atom": 0.51, "unenhanced_sommerfeld_coefficient_mJ_per_K2_per_mol_of_atoms": 1.2, "density_g_per_cm3": 6.15, "volume_Å3_per_atom": 17.5, "magnetic_order": "antiferromagnetic", "kind_of_order_is_decided_in_this_method": true, "net_moment_μB_per_formula_unit": 0.0, "formation_energy_with_spin_orbit_eV_per_atom": -0.335, "band_gap_with_spin_orbit_eV": 0.0, "states_at_fermi_level_with_spin_orbit_per_eV_per_atom": 0.51, "dimensions_of_bonding": 3, "is_polar": false, "nearest_neighbours_Å": {"Ti–Co": 2.41, "Ti–Sn": 2.85}, "neighbours": {"Ti1": "4 Sn at 2.85 Å, 1 Co at 2.87 Å and 8 Ti (4 at 2.98, 2 at 3.21 and 2 at 3.28 Å)", "Ti2": "2 Co at 2.41 Å (83° apart), 2 Sn at 2.93 Å and 10 Ti at 2.98 to 3.28 Å", "Co": "9 Ti (6 at 2.41 and 3 at 2.87 Å)", "Sn": "9 Ti (6 at 2.85 and 3 at 2.93 Å) and 2 Sn at 3.21 Å"}, "shortest_distances_of_other_pairs_Å": {"Co–Co": 3.21}, "lowest_mixture_of_other_formulas": [{"formula": "Ti3Sn", "space_group": "Pm-3n", "share_of_atoms": 0.444, "formation_energy_eV_per_atom": -0.344, "structure_is_by_analogy": true}, {"formula": "Ti2Sn", "space_group": "P6_3/mmc", "share_of_atoms": 0.333, "formation_energy_eV_per_atom": -0.382, "structure_is_from": "the Materials Project"}, {"formula": "TiCo", "space_group": "Pm-3m", "share_of_atoms": 0.222, "formation_energy_eV_per_atom": -0.408, "structure_is_from": "the Materials Project"}], "energy_above_that_mixture_meV_per_atom": 36}, "structure": {"cell": {"a": 7.526, "c": 3.211}, "sites": [["Ti", "3f", 0.3809, 0, 0], ["Ti", "3g", 0.7609, 0, 0.5], ["Co", "1a", 0, 0, 0], ["Sn", "2d", "1/3", "2/3", 0.5]], "relaxed_in": "r²SCAN", "before_relaxation": {"source": "a calculated one from the Open Quantum Materials Database", "space_group": "P-62m", "cell": {"a": 7.524, "c": 3.204}, "sites": [["Ti", "3f", 0.3777, 0, 0], ["Ti", "3g", 0.7604, 0, 0.5], ["Co", "1a", 0, 0, 0], ["Sn", "2d", "1/3", "2/3", 0.5]]}}, "notes_on_the_results": {"notes": ["The relaxed crystal is itself among the listed phases, one built by analogy with a form of Zr₆CoSn₂."]}, "run_times": {"relaxation_and_ground_state": ["The learned potential PET-OMat, first guess at the structure, which DFT may not use (9 atoms): 9 s on 4 vCPUs (AMD EPYC).", "r²SCAN single point, 7 runs: from 15 s (9 atoms, 324 k-points, light settings) to 83 s (18 atoms, 162 k-points, spin-polarised, light settings) on 4 vCPUs (AMD EPYC), summing to 3.6 min.", "r²SCAN single point, 4 runs (18 atoms): from 17 s (216 k-points, light settings) to 1.8 min (300 k-points, spin-polarised) on 16 vCPUs (AMD EPYC), summing to 3.9 min.", "r²SCAN relaxation, 6 runs: from 19 s (9 atoms, 735 k-points, 4 steps) to 88 s (18 atoms, 300 k-points, spin-polarised, 4 steps) on 16 vCPUs (AMD EPYC), summing to 3.4 min.", "r²SCAN relaxation (18 atoms, 135 k-points, spin-polarised, 6 steps): 7.3 min on 16 vCPUs (AMD EPYC).", "r²SCAN single point with band energies (18 atoms, 300 k-points, bands at 141 k-points, spin-polarised): 2.1 min on 16 vCPUs (AMD EPYC).", "r²SCAN single point with density of states (18 atoms, 75 k-points, 600-point k-mesh for the density of states, spin-polarised): 75 s on 16 vCPUs (AMD EPYC).", "r²SCAN+SOC single point with density of states (18 atoms, 75 k-points, 600-point k-mesh for the density of states): 9.3 min on 16 vCPUs (AMD EPYC).", "Together these used 7.5 vCPU-hours."]}}